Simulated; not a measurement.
{"material": "amorphous Si₀.₉Y₀.₁O₁.₆₇N₀.₁₉ on 3C-SiC", "family": "amorphous insulators on silicon, germanium and other cubic channels", "design": {"channel": "3C-SiC", "host": "Si", "guest": "Y", "share": 0.1, "nitrogen": 0.1}, "what": "one cell of amorphous Si₀.₉Y₀.₁O₁.₆₇N₀.₁₉", "formula": "Y4N8O66Si36", "method": "Quenched from the melt with the learned potential PET-MAD, which also gave the vibrations, and relaxed with its cell in r²SCAN (our DFT code). The gap with vibrations is from one snapshot, so its difference from the gap at rest is noisy. A gap is at Γ. It passes over one filled level for every 20 anions, and up to as many empty ones that are spread over fewer than ten atoms. The optical permittivity is from r²SCAN in VASP.", "check_against_measurements": {"summary": "This method failed its check, against internal photoemission from one group on 12 channels and photoemission from seven groups on silicon. Between channels, a change in the insulator's conduction edge over the channel's valence edge was 0.68 eV off (root mean square), where 0.5 was allowed and predicting no change gives 0.70. A change of insulator was 0.69 eV off for electrons, against 0.64, and 0.87 for holes, against 0.92. Without silica, both were about twice as far off as predicting no change. Against internal photoemission, the conduction edges of insulators other than silica lay 0.5 eV too low on silicon, on average, and 0.5 eV too high on germanium. Barriers for holes were 0.7 eV too high on average, and Al₂O₃'s and HfO₂'s on silicon 0.9 to 2.3 eV too high. Nine of the alloy channels weren't compared, SiGe among them. The channel's gap, which the barrier for electrons subtracts, is unchecked, as are the density, the permittivity and the bonds.", "properties": {}}, "caveats": ["By our own rule, a cell is partly crystallised if its cations' strongest Bragg peak is over half a perfect crystal's. Glassy ones have 0.15 to 0.4 of it, and some lie between.", "The hybrid's gaps of these glasses can miss those of real films by about 2 eV either way. Silica's is 9.9 eV against a measured 8.9 (Afanas'ev and Stesmans, 2000)."], "quench_ps": 13.8, "partly_crystallised": false, "density_g_cm3": 2.568, "optical_permittivity_zz": 2.448, "gap_ev": {"r2scan": 4.463, "hse06": 5.421, "dielectric_dependent_pbe0": 7.645, "dielectric_dependent_pbe0_with_vibrations": 7.91}, "cations": {"Si": {"anions_around": 4.056, "median_bond_angstrom": 1.631}, "Y": {"anions_around": 6.0, "median_bond_angstrom": 2.355}}, "largest_force_left_ev_angstrom": 0.03, "structure_from_learned_potential": {"lattice_angstrom": [[11.758, 0.0, 0.0], [0.0, 11.758, 0.0], [0.0, 0.0, 11.758]], "sites_fractional": [["O", 0.4958, 0.9872, 0.3536], ["O", 0.4746, 0.2244, 0.3032], ["O", 0.5946, 0.3652, 0.526], ["Si", 0.1778, 0.9759, 0.1344], ["Si", 0.2657, 0.1506, 0.611], ["O", 0.9669, 0.3851, 0.9436], ["O", 0.6608, 0.0903, 0.2632], ["Si", 0.3555, 0.2348, 0.2261], ["Si", 0.0862, 0.7147, 0.3865], ["O", 0.0996, 0.3784, 0.3985], ["Si", 0.2085, 0.9435, 0.7412], ["N", 0.9413, 0.1656, 0.9858], ["O", 0.9671, 0.4817, 0.7321], ["Si", 0.6207, 0.5719, 0.164], ["Si", 0.2067, 0.3066, 0.4326], ["Si", 0.5807, 0.666, 0.3915], ["Si", 0.9629, 0.9813, 0.6718], ["N", 0.2117, 0.6561, 0.3986], ["Si", 0.6466, 0.4808, 0.5789], ["O", 0.5963, 0.7983, 0.4344], ["O", 0.1925, 0.4469, 0.7268], ["O", 0.3682, 0.6171, 0.573], ["Si", 0.253, 0.4198, 0.0501], ["Si", 0.3093, 0.8542, 0.9692], ["O", 0.8464, 0.46, 0.2567], ["O", 0.8528, 0.2608, 0.8065], ["O", 0.0936, 0.6584, 0.6845], ["Si", 0.4971, 0.8895, 0.452], ["O", 0.0316, 0.775, 0.5037], ["Si", 0.6095, 0.233, 0.5695], ["O", 0.3799, 0.7376, 0.9607], ["O", 0.9044, 0.9314, 0.3374], ["O", 0.63, 0.5826, 0.4903], ["O", 0.3924, 0.1319, 0.1404], ["O", 0.6751, 0.1307, 0.8198], ["Si", 0.5451, 0.1167, 0.3477], ["Si", 0.2187, 0.0766, 0.3646], ["N", 0.7601, 0.5576, 0.8327], ["O", 0.7236, 0.2848, 0.347], ["O", 0.5036, 0.6183, 0.1113], ["O", 0.2434, 0.9945, 0.2557], ["O", 0.5069, 0.2162, 0.6575], ["O", 0.5974, 0.1402, 0.4696], ["Si", 0.0334, 0.4978, 0.9907], ["O", 0.8822, 0.146, 0.3574], ["O", 0.3364, 0.522, 0.0079], ["O", 0.8657, 0.0505, 0.7383], ["O", 0.7813, 0.7474, 0.9635], ["N", 0.0326, 0.982, 0.1435], ["O", 0.7744, 0.465, 0.6217], ["Y", 0.0278, 0.4812, 0.2719], ["Si", 0.9713, 0.2594, 0.8875], ["O", 0.368, 0.8298, 0.4616], ["O", 0.9396, 0.0192, 0.5424], ["Y", 0.4879, 0.0969, 0.7916], ["O", 0.6204, 0.4409, 0.2109], ["O", 0.3952, 0.1748, 0.9193], ["O", 0.6903, 0.8946, 0.1162], ["O", 0.626, 0.1047, 0.0405], ["Si", 0.7399, 0.3819, 0.2484], ["Si", 0.2017, 0.3212, 0.7993], ["O", 0.3188, 0.3722, 0.4774], ["Si", 0.9904, 0.7335, 0.6258], ["O", 0.2913, 0.2598, 0.7113], ["O", 0.2143, 0.0722, 0.0383], ["O", 0.2298, 0.8576, 0.0813], ["O", 0.3983, 0.9639, 0.9732], ["O", 0.9556, 0.8472, 0.696], ["N", 0.124, 0.4654, 0.0961], ["O", 0.866, 0.9483, 0.9901], ["O", 0.7118, 0.5663, 0.0613], ["O", 0.5234, 0.5816, 0.8909], ["Si", 0.3355, 0.6765, 0.4526], ["Si", 0.9534, 0.0388, 0.4082], ["Si", 0.845, 0.5428, 0.7109], ["Si", 0.4344, 0.6144, 0.9923], ["O", 0.6254, 0.3781, 0.8937], ["O", 0.5712, 0.4959, 0.6984], ["Si", 0.3508, 0.0925, 0.016], ["Si", 0.808, 0.8425, 0.0563], ["O", 0.7363, 0.2086, 0.6203], ["Si", 0.7827, 0.159, 0.7395], ["O", 0.7729, 0.2734, 0.1573], ["Si", 0.7996, 0.6108, 0.9656], ["O", 0.2271, 0.8773, 0.8592], ["O", 0.4472, 0.6463, 0.3702], ["O", 0.2397, 0.8573, 0.6351], ["Si", 0.3351, 0.9408, 0.5733], ["Y", 0.3735, 0.4478, 0.6238], ["O", 0.2393, 0.3472, 0.9281], ["Si", 0.0899, 0.5415, 0.7545], ["O", 0.1035, 0.5618, 0.8886], ["N", 0.2488, 0.2128, 0.3229], ["O", 0.9862, 0.6326, 0.3456], ["O", 0.0848, 0.0613, 0.3867], ["O", 0.9259, 0.5834, 0.0133], ["O", 0.0824, 0.2531, 0.8038], ["O", 0.8747, 0.6586, 0.6425], ["Si", 0.9337, 0.0496, 0.059], ["O", 0.89, 0.7996, 0.1578], ["O", 0.4802, 0.9431, 0.5815], ["O", 0.0867, 0.8159, 0.2863], ["Si", 0.7832, 0.1806, 0.2698], ["Si", 0.6876, 0.0302, 0.1314], ["Si", 0.9775, 0.876, 0.2335], ["O", 0.823, 0.0727, 0.1581], ["O", 0.3245, 0.3452, 0.1469], ["O", 0.1682, 0.2239, 0.5442], ["Y", 0.7248, 0.246, 0.9691], ["O", 0.0893, 0.0117, 0.7224], ["N", 0.3122, 0.0408, 0.7017], ["N", 0.2929, 0.0556, 0.4922], ["O", 0.6495, 0.6511, 0.2733], ["Si", 0.6202, 0.4998, 0.8343]]}, "structure_after_r2scan": {"lattice_angstrom": [[11.729, 0.358, -0.02], [0.358, 11.96, 0.181], [-0.02, 0.181, 11.697]], "sites_fractional": [["O", 0.4998, 0.9972, 0.3645], ["O", 0.4715, 0.2255, 0.2979], ["O", 0.6008, 0.3846, 0.5179], ["Si", 0.1751, 0.9694, 0.1412], ["Si", 0.257, 0.1408, 0.6101], ["O", 0.9652, 0.3816, 0.9409], ["O", 0.6614, 0.0939, 0.2684], ["Si", 0.352, 0.2231, 0.223], ["Si", 0.0917, 0.7117, 0.3915], ["O", 0.099, 0.3755, 0.3849], ["Si", 0.2126, 0.9432, 0.7455], ["N", 0.937, 0.1644, 0.9825], ["O", 0.9678, 0.4838, 0.7281], ["Si", 0.6162, 0.5768, 0.1617], ["Si", 0.2048, 0.2991, 0.427], ["Si", 0.5895, 0.677, 0.3835], ["Si", 0.9637, 0.9815, 0.6707], ["N", 0.2225, 0.6667, 0.416], ["Si", 0.6505, 0.4937, 0.5767], ["O", 0.6066, 0.8045, 0.4268], ["O", 0.1925, 0.438, 0.7196], ["O", 0.3933, 0.5998, 0.5668], ["Si", 0.254, 0.4126, 0.044], ["Si", 0.3029, 0.8483, 0.9783], ["O", 0.8365, 0.4575, 0.2674], ["O", 0.8531, 0.2635, 0.8013], ["O", 0.0943, 0.6537, 0.6814], ["Si", 0.5051, 0.8929, 0.4578], ["O", 0.0234, 0.7731, 0.5013], ["Si", 0.6125, 0.2531, 0.5642], ["O", 0.3626, 0.7273, 0.957], ["O", 0.9035, 0.9337, 0.3374], ["O", 0.6421, 0.5946, 0.4846], ["O", 0.3925, 0.1161, 0.1463], ["O", 0.6736, 0.1425, 0.8153], ["Si", 0.5455, 0.1222, 0.3545], ["Si", 0.2172, 0.069, 0.3662], ["N", 0.7581, 0.5664, 0.8325], ["O", 0.7151, 0.2818, 0.3471], ["O", 0.4938, 0.6185, 0.1101], ["O", 0.242, 0.9843, 0.2619], ["O", 0.5087, 0.2539, 0.6556], ["O", 0.5895, 0.1539, 0.4774], ["Si", 0.0308, 0.4895, 0.9856], ["O", 0.8825, 0.146, 0.3521], ["O", 0.3383, 0.511, 0.0051], ["O", 0.8679, 0.0548, 0.7383], ["O", 0.78, 0.7519, 0.9702], ["N", 0.0292, 0.9795, 0.1452], ["O", 0.7799, 0.4759, 0.6206], ["Y", 0.0165, 0.4803, 0.2629], ["Si", 0.9706, 0.2589, 0.8849], ["O", 0.3808, 0.831, 0.4735], ["O", 0.9321, 0.0162, 0.5404], ["Y", 0.483, 0.1189, 0.7799], ["O", 0.6147, 0.4496, 0.2153], ["O", 0.3891, 0.1548, 0.9226], ["O", 0.6897, 0.9044, 0.1187], ["O", 0.6206, 0.1166, 0.0432], ["Si", 0.7337, 0.3828, 0.2528], ["Si", 0.203, 0.3147, 0.7961], ["O", 0.316, 0.3579, 0.4722], ["Si", 0.9887, 0.7358, 0.6272], ["O", 0.2918, 0.2454, 0.7104], ["O", 0.2126, 0.0652, 0.0462], ["O", 0.2244, 0.85, 0.0911], ["O", 0.3958, 0.9452, 0.9912], ["O", 0.9624, 0.8491, 0.6988], ["N", 0.1231, 0.4561, 0.0916], ["O", 0.8634, 0.9508, 0.9908], ["O", 0.7064, 0.5692, 0.0579], ["O", 0.5195, 0.5833, 0.8897], ["Si", 0.35, 0.678, 0.4577], ["Si", 0.9525, 0.0361, 0.4065], ["Si", 0.8443, 0.551, 0.7103], ["Si", 0.4267, 0.6073, 0.9905], ["O", 0.6316, 0.3852, 0.8931], ["O", 0.5775, 0.5031, 0.6967], ["Si", 0.3501, 0.0748, 0.0236], ["Si", 0.8068, 0.8469, 0.058], ["O", 0.7387, 0.2184, 0.6153], ["Si", 0.7839, 0.1662, 0.7376], ["O", 0.7711, 0.2802, 0.1582], ["Si", 0.7953, 0.6155, 0.9658], ["O", 0.219, 0.8861, 0.8703], ["O", 0.4559, 0.6625, 0.3647], ["O", 0.2537, 0.8525, 0.6485], ["Si", 0.3425, 0.9348, 0.5816], ["Y", 0.3832, 0.4292, 0.6123], ["O", 0.245, 0.3435, 0.9218], ["Si", 0.0903, 0.5356, 0.7488], ["O", 0.1, 0.5523, 0.8836], ["N", 0.2466, 0.2018, 0.3212], ["O", 0.0036, 0.6257, 0.3481], ["O", 0.0836, 0.0567, 0.3904], ["O", 0.9223, 0.5773, 0.0138], ["O", 0.0856, 0.2506, 0.8054], ["O", 0.8723, 0.6695, 0.6486], ["Si", 0.9299, 0.0486, 0.0568], ["O", 0.8913, 0.8022, 0.1608], ["O", 0.4887, 0.9423, 0.5876], ["O", 0.0866, 0.811, 0.2881], ["Si", 0.7792, 0.182, 0.2671], ["Si", 0.6836, 0.0372, 0.134], ["Si", 0.9762, 0.8751, 0.2348], ["O", 0.8178, 0.0777, 0.1543], ["O", 0.3242, 0.3318, 0.1399], ["O", 0.163, 0.2225, 0.5418], ["Y", 0.7249, 0.2466, 0.9692], ["O", 0.0914, 0.0116, 0.7125], ["N", 0.315, 0.035, 0.7053], ["N", 0.2878, 0.0471, 0.4972], ["O", 0.6519, 0.659, 0.2619], ["Si", 0.6223, 0.5068, 0.8328]]}, "run_times": ["r²SCAN and HSE06 on the channel's crystal in our DFT code (8 atoms): 9 s on 16 vCPUs (AMD EPYC).", "melt, quench and vibrations of the glass with PET-MAD, 6 runs (114 atoms): 2,465 to 4,131 s each on 4 vCPUs (AMD EPYC).", "r²SCAN relaxation of the glass in our DFT code, 6 runs (114 atoms): 252 to 622 s each on 16 vCPUs (Intel Xeon).", "levels of the glass in our DFT code, once with HSE06 and twice with dielectric-dependent PBE0, 6 runs (114 atoms): 255 to 846 s each on 16 vCPUs (Intel Xeon).", "melt and quench of the insulator on the channel with PET-MAD, 10 runs (235 atoms): 722 to 1,293 s each on 16 vCPUs (AMD EPYC, Intel Xeon).", "r²SCAN relaxation of the stack in our DFT code, 10 runs (235 atoms): 107 to 227 s each on 16 vCPUs (Intel Xeon)."]}